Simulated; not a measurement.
{"film": "amorphous SnO₂", "guest": "Ga", "method": "Plane-wave PAW DFT in our DFT code, at Γ, in fixed periodic cells with one added atom of the guest. Many starts were proposed by a learned potential, and r²SCAN found every structure here, with a cutoff of 330 eV, coarse grids and a held total spin. Energies are single points at those structures, with a free spin and the program's search for lower electronic states, in r²SCAN, r²SCAN+rVV10 and PBEsol at 570 eV, and in HSE06 and DD-PBE0 at 510 eV. (The cutoffs are smooth, and the program's warnings quote their upper ends, 10% higher.) Another method may prefer another site, spin or path than r²SCAN's. DD-PBE0 is PBE0 with 1/ε∞ of exact exchange, here 0.23. A full shell with a wide gap was tested for a magnetic state only in r²SCAN. There is no spin–orbit coupling, and no thermal or zero-point term. A cell's highest filled and lowest empty Kohn–Sham levels are given where they lie at the guest, shifted for its images, which can put them outside the gap.", "cells": "The film is modelled by 6 periodic cells, with no surface, which were chosen from 8 for a low energy and a wide gap. First the learned potential PET-MAD-S 1.6 quenched them from the melt at a median rate of about 60 K/ps, with springs to keep hot anions from pairing. r²SCAN, in an earlier build of our DFT code, then aged each by keeping whichever of over 100 local disturbances lowered it, and r²SCAN+rVV10 relaxed it to zero stress. This record uses 2 of them.", "check_against_measurements": "We found no measured energy of solution or charge level to check these against. Ten ions' bonds in silica, two silicate glasses and As₂Se₃ were a mean of 3.7% from those in X-ray absorption, and mostly too long, which missed our mark of 3%. The measured ions have compensating charges nearby, which these lack, and six are in a glass of another composition.", "known_errors": "Cells scatter by a median 0.14 eV, and in 10 trials another seed's first search moved the stablest energy by a mean of 0.15 eV (each about 6% of a typical one), and at worst by 0.65 eV. In cells four times as large, 9 energies at charge +1 moved by a mean of 0.02 eV (about 1%), 16 at +2 by 0.10 eV (2%), and 10 at higher charges by 0.25 eV (5%), and at worst by 0.53 eV. About a tenth of charged sites have a potential that is centred away from the guest, and can be further off. VASP's r²SCAN, at the same structures, differed from 21 energies of solution by a mean of 0.04 eV (1.5%). A search twice as hard found a site over 0.1 eV lower for 16 of 81 charges, and ended that much higher for 3. Real films have rarer and deeper sites, and other defects, than a few small cells do, and their density may differ.", "film_alone": {"atoms_in_a_cell": {"O": 70, "Sn": 35}, "density_g_per_cm3": 6.86, "r²SCAN_permittivity_at_Γ_as_a_median_of_three_cells": {"static": 14.66, "optical": 4.26}, "gap_at_Γ_eV": {"r²SCAN": 1.22, "r²SCAN+rVV10": 1.19, "PBEsol": 0.62, "HSE06": 2.26, "DD-PBE0": 2.8}}, "definitions": "An energy of solution is that of moving one atom from its own crystal (orthorhombic (α) Ga, relaxed in each semilocal method on a dense mesh), or from the vacuum, to the lowest site found in a cell. Any electrons go to or from the middle of that method's gap. A real contact sets another Fermi level, and each eV higher adds the charge × 1 eV, so a negative energy needn't mean that the metal dissolves. A charge is the whole cell's, and needn't be the guest's oxidation state. Its images are corrected by Kumagai and Oba's scheme. Charges from 0 to +3 were tried. A learned potential relaxed over 100 starts in a cell, in its voids and its bonds, and at each charge r²SCAN relaxed the lowest few and some others. In cell 1 r²SCAN also started from low sites found there for Ni. In cell 2 r²SCAN also started from low sites found there for Ni and Al. The guest replaces no atom, so a slow reaction with the film could end lower. A charge has values only if r²SCAN leaves no loose electron, hole or spin in the film in at least half of the cells, though the film's own bonds may take up or give a pair of electrons. A level under 0 or over the gap lies in a band. Two of the film's atoms count as bonded up to 0.33 Å over their covalent radii's sum, unless both are Si, Ge, B or P and they share two or more N, O or C neighbours. A bond is listed as broken or made only if their distance also changes by over 0.5 Å, and a metal's contacts with metals, Si or Ge aren't listed.", "stablest_charge_at_mid-gap": {"r²SCAN": "+3", "r²SCAN+rVV10": "+3", "PBEsol": "+3", "HSE06": "+3", "DD-PBE0": "+3"}, "its_mean_energy_of_solution_eV": {"from_its_crystal": {"r²SCAN": -5.96, "r²SCAN+rVV10": -6.17, "PBEsol": -5.92}, "from_the_free_atom": {"r²SCAN": -8.8, "r²SCAN+rVV10": -9.2, "PBEsol": -8.99, "HSE06": -9.46, "DD-PBE0": -9.44}}, "references'_moments_μB": {"the_free_atom": 1.0}, "methods_agree_on": {"the_sign_from_its_crystal": true, "the_sign_from_the_free_atom": true}, "by_charge": {"+3": {"mean_from_its_crystal_eV": {"r²SCAN": -5.96, "r²SCAN+rVV10": -6.17, "PBEsol": -5.92}, "mean_from_the_free_atom_eV": {"r²SCAN": -8.8, "r²SCAN+rVV10": -9.2, "PBEsol": -8.99, "HSE06": -9.46, "DD-PBE0": -9.44}, "r²SCAN_lowest_sites": {"cell 1": {"from_its_crystal_eV": -4.92, "charge_correction_in_that_eV": 1.05, "film's_bonds_changed": {"broken": {"Sn–O": 1}}, "neighbours_Å": "O 1.86, O 1.87, O 1.92, O 1.95, O 2.09", "guest's_Bader_charge_e": 1.99, "cell's_moment_μB": 0, "atoms_within_3.6_Å_of_the_guest_xyz": "O -1.14 0.18 1.46; O 0.74 1.66 0.43; O 0.85 -1.72 0.16; O -1.27 -0.05 -1.47; O 1.33 0.40 -1.57; O 2.09 -0.44 1.97; Sn -0.60 2.40 1.75; Sn -0.28 0.96 -2.89; Sn 2.37 -1.37 -1.38; Sn 2.61 1.82 -0.53; Sn -2.77 -0.92 1.59; O -1.92 2.78 0.27; Sn 1.48 -2.28 2.27; O 3.54 -0.02 -0.28"}, "cell 2": {"from_its_crystal_eV": -7.01, "charge_correction_in_that_eV": 0.75, "film's_bonds_changed": {"broken": {"Sn–O": 36}, "made": {"Sn–O": 37}}, "neighbours_Å": "O 1.88, O 1.90, O 1.91, O 1.93, O 1.98", "guest's_Bader_charge_e": 2.01, "cell's_moment_μB": 0, "atoms_within_3.6_Å_of_the_guest_xyz": "O 1.34 -1.32 -0.09; O 0.52 0.15 1.82; O -0.26 1.81 -0.55; O -1.55 -1.04 0.50; O -0.70 -0.53 -1.77; Sn 1.38 -1.79 1.84; Sn -1.89 -2.09 -1.16; O 2.68 1.63 0.55; O 2.49 0.08 -2.07; Sn -1.50 1.13 -2.65; Sn 1.31 3.05 -0.01; O 0.26 2.92 1.91; Sn -0.41 1.45 3.19; O -2.87 1.70 1.21; O -2.79 1.86 -1.26"}}}}, "charges_with_no_value": {"0": "In r²SCAN an electron lies in the film, away from the guest, in most or all of the cells.", "+1": "In r²SCAN an electron lies in the film, away from the guest, in most or all of the cells.", "+2": "In r²SCAN an electron lies in the film, away from the guest, in most or all of the cells."}, "doubts": ["Some of these results are doubtful; see the notes after them."], "notes_on_the_results": {"doubts": ["At charge +3 in cell 2, the film ends 1.13 eV lower in r²SCAN once the guest is taken out again, and that gain isn't counted."]}, "run_times": ["the guest's starting places, by geometry alone, 2 runs: 6 to 7 s each on 4 vCPUs (AMD EPYC 9755).", "relaxations with a learned potential, and not DFT, 16 runs (106 atoms): 4 to 19 s each on one shared H100.", "relaxations at each charge, in r²SCAN at the searches' cutoff, in our DFT code, 2 runs (106 atoms): 39 to 43 s each on one H100.", "relaxations at each charge, in r²SCAN at the searches' cutoff, in our DFT code, 3 runs (106 atoms): 2 to 88 s each on 4 vCPUs (AMD EPYC 9755).", "single points in r²SCAN, then r²SCAN+rVV10, then PBEsol, with the search for lower states, in our DFT code, 4 runs (105 to 106 atoms): 126 to 180 s each on 8 vCPUs (AMD EPYC, AMD EPYC 9755).", "single points in HSE06, then DD-PBE0, with the search for lower states, in our DFT code, 2 runs (105 atoms): 25 to 34 s each on one H200.", "relaxations of the film with the guest taken out, in r²SCAN at the searches' cutoff, in our DFT code, 3 runs (105 atoms): 74 to 214 s each on 4 vCPUs (AMD EPYC 9755).", "single points in HSE06, then DD-PBE0, with the search for lower states, in our DFT code, 2 runs (106 atoms): 27 to 38 s each on one H100.", "single points in r²SCAN, with the search for lower states, in our DFT code, 2 runs (105 atoms): 41 to 76 s each on 8 vCPUs (AMD EPYC 9755).", "the free atom in r²SCAN, in our DFT code (1 atoms): 166 s on 8 vCPUs (AMD EPYC).", "the free atom in r²SCAN+rVV10, in our DFT code (1 atoms): 173 s on 8 vCPUs (AMD EPYC).", "the free atom in PBEsol, in our DFT code (1 atoms): 154 s on 8 vCPUs (AMD EPYC).", "the free atom in HSE06, in our DFT code (1 atoms): 164 s on 8 vCPUs (AMD EPYC).", "the free atom in DD-PBE0, in our DFT code (1 atoms): 427 s on 8 vCPUs (AMD EPYC).", "the guest's own crystal, relaxed in r²SCAN, in our DFT code (4 atoms): 36 s on 8 vCPUs (AMD EPYC).", "the guest's own crystal, relaxed in r²SCAN+rVV10, in our DFT code (4 atoms): 31 s on 8 vCPUs (AMD EPYC).", "the guest's own crystal, relaxed in PBEsol, in our DFT code (4 atoms): 22 s on 8 vCPUs (AMD EPYC)."]}